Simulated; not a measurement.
{"formula": "YScPdPt", "space_group": "F-43m", "property": "orbital make-up of the electronic states", "method": {"name": "r²SCAN, with Löwdin's projections of the states", "program": "our DFT code", "known_error": "In our tests on 61 crystals, our DFT code and VASP agreed within 0.05 eV on a centre and 1 point on a share nine times in ten, but another choice of orbitals often changes a share by 10 to 60% of itself, and typically moves a centre by 0.1 eV, or by 0.3 for an early metal's d and 0.7 for a metal's p."}, "notes": ["Our DFT code projects the states on free atoms' orbitals, made orthogonal by Löwdin's method, and our own script averages over energy, so counts and shares are approximate.", "A shell's centre is the mean energy of the middle 80% of its filled states, over all its element's atoms, and its marks are the means around their 10% and 90% points. Its count includes its share of the bonds, so a formally empty shell has one too.", "Energies are from the Fermi level, and states are counted down to −12 eV, or −17 for Y 4d and Sc 3d. A shell may have gaps between its marks, so its centre is a mean and needn't be a level. Weight in a distant band can pull a mark far out, and the centre too.", "Densities of states are of both spins, and are converged to about 5%, except beside narrow peaks and in dips. Those at the Fermi level are averaged over about 0.1 eV, so beside a steep edge they take in its tail.", "The rest of the states lies in shells that aren't named, such as most elements' outer s, or in no orbital, as between the atoms. Most metals' empty p shells aren't projected on, so their neighbours' counts and shares take in part of that weight.", "The d shells of Y and Sc are wide enough to take in part of the neighbours' states, so their weight in the filled states and at the Fermi level can be too high.", "These states are calculated without spin–orbit coupling, which would split Pt 5d."], "structure": {"cell": {"a": 6.786}, "sites": [["Y", "4a", 0, 0, 0], ["Sc", "4b", 0.5, 0.5, 0.5], ["Pd", "4c", 0.25, 0.25, 0.25], ["Pt", "4d", 0.75, 0.75, 0.75]], "relaxed_in": "r²SCAN", "starting_structure": "a calculated one from the Alexandria database"}, "values": {"filled_shells": {"Y 4d": {"electrons_per_atom": 2.1, "centre_eV": -2.96, "lower_mark_eV": -4.9, "upper_mark_eV": -0.4}, "Sc 3d": {"electrons_per_atom": 1.7, "centre_eV": -2.53, "lower_mark_eV": -4.6, "upper_mark_eV": -0.3}, "Pd 4d": {"electrons_per_atom": 9.3, "centre_eV": -3.47, "lower_mark_eV": -4.5, "upper_mark_eV": -2.4}, "Pt 5d": {"electrons_per_atom": 9.0, "centre_eV": -3.73, "lower_mark_eV": -4.6, "upper_mark_eV": -2.5}}, "states_at_the_fermi_level_per_eV_per_atom": 0.57, "mean_states_per_eV_per_atom_in_ranges_from_the_fermi_level": {"−1.5 to 0 eV": 0.43, "−0.3 to 0 eV": 0.56, "0 to 0.3 eV": 0.6, "0 to 1.5 eV": 1.04}, "shares_at_the_fermi_level_percent": {"Sc 3d": 28, "Y 4d": 25, "Pd 4d": 9, "Pt 5d": 9, "the rest": 28}, "states_at_the_fermi_level_per_eV_per_atom_of_its_element": {"Y 4d": 0.58, "Sc 3d": 0.65, "Pd 4d": 0.21, "Pt 5d": 0.2}}, "ground_state": {"method": "r²SCAN", "program": "our DFT code", "energy_above_hull_meV_per_atom": 60, "magnetic_order": "none"}, "notes_on_the_results": {"notes": ["Within 1.5 eV of the Fermi level the density of states, per eV and atom and averaged over about 0.1 eV, is highest (1.64) at +1.45 eV. Within 1.5 eV of the Fermi level it is lowest (0.17) at −1.15 eV."]}, "run_times": {"this_property": ["Our DFT code, r²SCAN single point with density of states (4 atoms, 9×9×9 k-mesh, 17×17×17 k-mesh for the density of states): 28 s on 4 vCPUs (Intel Xeon)."]}}